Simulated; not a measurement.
{"formula": "TiNbC", "space_group": "R-3m", "property": "electric field gradients and quadrupole couplings", "method": {"name": "r²SCAN", "program": "dft", "known_error": "In our tests on 74 crystals, 83 quadrupole couplings of various elements lay typically 10% from the measured ones, and within 25% four times in five, though small ones can be far off."}, "notes": ["The gradients are for atoms at rest. Vzz is the tensor's principal value of largest size. A coupling is the size of eQVzz/h, for the isotope's tabulated quadrupole moment Q (Stone, IAEA, INDC(NDS)-0833, 2021)."], "caution": "Some of these results are doubtful; see the notes after them.", "values": {"sites": {"Ti": {"Vzz_1e21_V_per_m2": 1.4, "asymmetry": 0.0, "isotope": "49Ti", "quadrupole_coupling_size_MHz": 8.37, "highest_NQR_line_MHz": 1.79}, "Nb": {"Vzz_1e21_V_per_m2": -1.52, "asymmetry": 0.0, "Vzz_axis": "along c", "isotope": "93Nb", "quadrupole_coupling_size_MHz": 11.7, "highest_NQR_line_MHz": 1.96}, "C": {"Vzz_1e21_V_per_m2": 0.53, "asymmetry": 0.0}}}, "structure": {"cell": {"a": 3.112, "c": 29.419}, "sites": [["Ti", "6c", 0, 0, 0.1233], ["Nb", "6c", 0, 0, 0.3772], ["C", "6c", 0, 0, 0.247]], "relaxed_in": "r²SCAN", "starting_structure": "a calculated one from the Alexandria database"}, "ground_state": {"method": "r²SCAN", "program": "dft", "energy_above_hull_meV_per_atom": 70, "magnetic_order": "none"}, "notes_on_the_results": {"notes": ["By Löwdin's projections, Nb's d orbitals hold 4.10 electrons, and dxy + dx²−y² − (dxz + dyz)/2 − dz² is −0.03, with z along the axis of Vzz. These counts move charge from anions to cations, so they compare only between sites with like neighbours, and to about 0.03 electron. A positive imbalance makes Vzz more positive, but uneven p orbitals, which aren't counted, often outweigh it.", "At Ti and C, a coarser mesh of k-points may change the gradient by up to a quarter, or by 0.04 × 10²¹ V/m² where it is small."]}, "run_times": {"this_property": ["r²SCAN single point with electric field gradients (6 atoms, 5,292 k-points): 10 s on 16 vCPUs (AMD EPYC).", "r²SCAN single point with electric field gradients (6 atoms, 2,646 k-points): 15 s on 4 vCPUs (AMD EPYC).", "r²SCAN single point (6 atoms, 1,024 k-points): 11 s on 4 vCPUs (AMD EPYC).", "Together these used 4.4 vCPU-minutes."]}}